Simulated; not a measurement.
{"formula": "Ca2Cu2Si", "space_group": "C2/c", "property": "plasma frequency and Fermi velocity", "method": {"name": "r²SCAN", "program": "The DFT code and BoltzTraP2 26.3.1", "known_error": "In our tests on 28 metals, its plasma frequencies missed the measured ones by 13% in the median and were mostly too high, most of all in the magnets Fe and FeSn, at 1.7 and 2.6 times the measured."}, "notes": ["BoltzTraP2 interpolated the bands from 774 irreducible k-points. The sums over the Fermi surface are at 300 K, without spin–orbit coupling. The plasma frequency is Drude's, unscreened. All electrons are taken to have one mean free path λ, which isn't calculated. Correlations that make electrons heavier are left out."], "structure": {"cell": {"a": 9.236, "b": 5.514, "c": 7.836, "beta": 102.12}, "sites": [["Ca", "8f", 0.1535, 0.1235, 0.1558], ["Cu", "8f", 0.1246, 0.3745, 0.5015], ["Si", "4e", 0, 0.6254, 0.25]], "relaxed_in": "r²SCAN", "starting_structure": "a calculated one from the Alexandria database"}, "values": {"plasma_frequency_eV": 1.94, "rms_fermi_velocity_1e5_m_per_s": 3.48, "resistivity_times_mean_free_path_1e-16_ohm_m2": 49.7, "lowest_plasma_frequency_eV": 1.43, "highest_plasma_frequency_eV": 2.29, "resistivity_times_mean_free_path_along_best_axis_1e-16_ohm_m2": 40.4, "resistivity_times_mean_free_path_along_worst_axis_1e-16_ohm_m2": 79.3}, "ground_state": {"method": "r²SCAN", "program": "dft", "energy_above_hull_meV_per_atom": 27, "magnetic_order": "none"}, "notes_on_the_results": {"notes": ["The plasma frequency is 2.29 eV at 18° from c, 2.02 at 18° from the normal to the bc plane and 1.43 along b, with a root mean square of 1.94. On their own k-mesh, these sums have 0.23 states per eV and atom at the Fermi level.", "The resistivity times λ is 40.4 × 10⁻¹⁶ Ω m² at 2° from c, 43.4 at 2° from the normal to the bc plane and 79.3 along b, with a harmonic mean of 49.7."]}, "run_times": {"this_property": ["r²SCAN single point with band energies, 5 runs (10 atoms, 240 k-points): from 13 s (bands at 115 k-points) to 25 s (bands at 774 k-points) on 16 vCPUs (AMD EPYC), summing to 95 s.", "BoltzTraP2, band interpolation and Boltzmann transport, 3 runs (10 atoms, 4 bands): from 3 s (115 irreducible k-points) to 4 s (774 irreducible k-points) on 4 vCPUs (Intel Xeon), summing to 11 s.", "Together these used 26 vCPU-minutes."]}}